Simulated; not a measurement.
{"formula": "Cs2RbMnF6", "space_group": "I4/m", "property": "Bader charges", "method": {"name": "r²SCAN+U (U = 1.7 eV on Mn), with Bader's analysis of the density", "program": "our DFT code", "known_error": "In our tests on over 100 crystals, our DFT code's and VASP's mean charges of an element differed by 0.01 e in the median, and by about 0.3 e at most, in perchlorates, where our DFT code's match a calculation with all the electrons."}, "notes": ["Sites are numbered by element in the order of the structure's list, and are given only where an element's atoms differ by 0.05 e or more.", "A Bader charge is not an oxidation state: in a salt it's usually smaller, and in an alloy it also counts how the atoms share the space.", "Our own script averages the atoms' charges, and gives any maximum of the density on a bond between two like atoms of a non-metal or metalloid to those atoms.", "The remaining notes are on the crystal's structure and ground state.", "In our tests on five chlorides and bromides, the gap in r²SCAN with a U was up to 1.5 eV too narrow. We have tested no fluoride, whose gap may be several eV too narrow.", "r²SCAN+U can choose the wrong magnetic order, or give one to a crystal that really has none."], "caution": "The crystal's structure or ground state is in some doubt; see the notes after the results.", "structure": {"cell": {"a": 6.417, "c": 9.531}, "sites": [["Cs", "4d", 0, 0.5, 0.25], ["Rb", "2a", 0, 0, 0], ["Mn", "2b", 0, 0, 0.5], ["F", "4e", 0, 0, 0.2796], ["F", "8h", 0.2896, 0.2979, 0]], "relaxed_in": "r²SCAN+U (U = 1.7 eV on Mn)", "starting_structure": "a calculated one from the Open Quantum Materials Database"}, "values": {"mean_charges_e": {"Cs": 0.92, "Rb": 0.9, "Mn": 2.04, "F": -0.8}, "charges_of_unlike_sites_e": {"F1": -0.85, "F2": -0.77}, "mean_basin_volumes_Å3": {"Cs": 35.4, "Rb": 23.3, "Mn": 7.5, "F": 15.8}}, "ground_state": {"method": "r²SCAN+U", "program": "our DFT code", "energy_above_hull_meV_per_atom": 0, "magnetic_order": "ferromagnetic", "kind_of_order_is_decided_in_this_method": false}, "notes_on_the_results": {"notes": ["The remaining notes are on the crystal's structure and ground state.", "The crystal's structure is within 0.1 Å of space group I4/mmm.", "The magnetic order is undecided, since the lowest states are too close to rank with confidence."]}, "run_times": {"this_property": ["Our DFT code, r²SCAN+U single point with Bader charges (10 atoms, 6×6×6 k-mesh, spin-polarised): 85 s on 4 vCPUs (Intel Xeon)."]}}